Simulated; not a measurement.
{"formula": "BaPrMn2O6", "space_group": "P4/mmm", "property": "plasma frequency and Fermi velocity", "method": {"name": "r²SCAN+U (U = 1.7 eV on Mn)", "program": "Our DFT code and BoltzTraP2 26.3.1", "known_error": "In our tests on 28 metals, its plasma frequencies missed the measured ones by 13% in the median and were mostly too high, most of all in the magnets Fe and FeSn, at 1.7 and 2.6 times the measured."}, "notes": ["BoltzTraP2 interpolated the bands from 175 irreducible k-points. The sums over the Fermi surface are at 300 K, without spin–orbit coupling. The plasma frequency is Drude's, unscreened. All electrons are taken to have one mean free path λ, which isn't calculated. Correlations that make electrons heavier are left out.", "These figures depend on the U, and this method can leave a real Mott insulator metallic.", "These are the figures of the magnetic order that is given, and can change much with that order.", "The remaining notes are on the crystal's structure and ground state.", "Pr is calculated as trivalent, with its 4f electrons held in the core, so their moment and levels are left out. Its PAW file is pslibrary's, regenerated with an added f projector that was set by agreement with VASP.", "r²SCAN+U can choose the wrong magnetic order, or give one to a crystal that really has none."], "caution": "The crystal's structure or ground state is in some doubt; see the notes after the results.", "structure": {"cell": {"a": 3.903, "c": 7.797}, "sites": [["Ba", "1a", 0, 0, 0], ["Pr", "1b", 0, 0, 0.5], ["Mn", "2h", 0.5, 0.5, 0.2528], ["O", "1c", 0.5, 0.5, 0], ["O", "1d", 0.5, 0.5, 0.5], ["O", "4i", 0, 0.5, 0.2712]], "relaxed_in": "r²SCAN+U (U = 1.7 eV on Mn)", "starting_structure": "a calculated one from the Materials Project"}, "values": {"plasma_frequency_eV": 3.54, "rms_fermi_velocity_1e5_m_per_s": 7.82, "resistivity_times_mean_free_path_1e-16_ohm_m2": 30.6, "lowest_plasma_frequency_eV": 3.53, "highest_plasma_frequency_eV": 3.57, "resistivity_times_mean_free_path_along_best_axis_1e-16_ohm_m2": 30.4, "resistivity_times_mean_free_path_along_worst_axis_1e-16_ohm_m2": 31.0, "spin_polarisation_of_current_percent": 100}, "ground_state": {"method": "r²SCAN+U", "program": "our DFT code", "energy_above_hull_meV_per_atom": 1, "magnetic_order_without_4f_moments": "ferromagnetic"}, "notes_on_the_results": {"notes": ["The plasma frequency is 3.53 eV in the ab plane and 3.57 along c, with a root mean square of 3.54.", "The resistivity times λ is 30.4 × 10⁻¹⁶ Ω m² in the ab plane and 31.0 along c, with a harmonic mean of 30.6.", "The mean plasma frequency is 3.54 eV for the majority spin and 0.00 eV for the minority spin, which add in squares. In these sums the two spins have 0.09 and 0.00 states per eV and atom. With one relaxation time, the current's spin polarisation is 100%, in favour of the majority spin.", "The remaining notes are on the crystal's structure and ground state.", "The Mn ions lie on a symmetry axis and, by a rough count from the net moment, may have their d level partly filled, and no run started from a Jahn–Teller distortion that alternates from ion to ion. So r²SCAN+U could have missed a gap that needs such a distortion, or an order of the orbitals or charges.", "The crystal comes out as a metal with its U, which suits insulators: a U favours moments, and an order of charges or orbitals that would open a gap can be missed."]}, "run_times": {"this_property": ["Our DFT code, r²SCAN+U single point with band energies, 3 runs (10 atoms, 810 k-points, spin-polarised): from 17 s (bands at 72 k-points) to 28 s (bands at 320 k-points) on 16 vCPUs (AMD EPYC), summing to 63 s.", "BoltzTraP2, band interpolation and Boltzmann transport, 2 runs (10 atoms, 4 bands): 8 s (72 irreducible k-points) and 8 s (175 irreducible k-points) on 4 vCPUs (AMD EPYC).", "Together these used 18 vCPU-minutes."]}}